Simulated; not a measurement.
{"formula": "ScPaTi2O8", "space_group": "I-4", "property": "band gap", "method": {"name": "HSE06, without phonons or spin–orbit coupling, but for the values that name the coupling", "program": "dft", "known_error": "In our three tests on gaps that end in an empty f level, HSE06 without spin–orbit coupling lay 0 to 1.1 eV above the measured optical gap."}, "notes": ["HSE06's band edges were sought on its k-mesh, at points where the ground state's bands lie at or near their edges, and where its own levels pointed to a narrower gap. So a place that symmetry doesn't fix is usually taken from those bands, and is only rough.", "The change that spin–orbit coupling makes to the gap is from HSE06 made self-consistent with it.", "Coordinates of k are in the reciprocal axes of the conventional cell.", "The remaining notes are on the crystal's structure and ground state.", "Few compounds of Pa have been made, so a missing competing phase is likelier than usual."], "structure": {"cell": {"a": 5.044, "c": 10.629}, "sites": [["Sc", "2a", 0, 0, 0], ["Pa", "2c", 0, 0.5, 0.25], ["Ti", "2b", 0, 0, 0.5], ["Ti", "2d", 0, 0.5, 0.75], ["O", "8g", 0.1775, 0.2396, 0.8388], ["O", "8g", 0.1859, 0.7424, 0.413]], "relaxed_in": "r²SCAN", "starting_structure": "a calculated one from the Alexandria database"}, "values": {"band_gap_eV": 4.58, "gap_type": "indirect, but nearly direct", "valence_top_at": "near k = (0.09, 0.57, 0)", "conduction_bottom_at": "near k = (0.29, 0.53, 0)", "least_direct_gap_eV": 4.61, "least_direct_gap_at": "near k = (0.11, 0.54, 0)", "band_gap_with_spin_orbit_eV": 4.35, "gap_type_with_spin_orbit": "indirect", "least_direct_gap_with_spin_orbit_eV": 4.41}, "ground_state": {"method": "r²SCAN", "program": "dft", "energy_above_hull_meV_per_atom": 39, "band_gap_eV": 3.29, "band_gap_with_spin_orbit_eV": 3.05, "magnetic_order": "none"}, "notes_on_the_results": {"notes": ["At their nearest, the two edges' k-points lie 0.25 Å⁻¹ apart."]}, "run_times": {"this_property": ["HSE06 single point with band energies, 2 runs (12 atoms): 50 s (32 k-points, bands at 5 k-points) and 85 s (4×4×4 k-mesh, bands at 4 k-points) on 16 vCPUs (Intel Xeon).", "HSE06+SOC single point with band energies (12 atoms, 32 k-points, bands at 5 k-points): 4.8 min on 16 vCPUs (Intel Xeon).", "Together these used 1.9 vCPU-hours."]}}